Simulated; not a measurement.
{"formula": "K3Na3CuBr8", "space_group": "C2/m", "property": "orbital make-up of the electronic states", "method": {"name": "r²SCAN+U+rVV10 (U = 3 eV on Cu), with Löwdin's projections of the states", "program": "our DFT code", "known_error": "In our tests on eleven compounds of Cr to Ni, VASP's U, which acts on other orbitals than our DFT code's, gave the d states 1 to 9 points more of the valence edge, in one made the lowest empty state another band's, and moved the d states' centre up by up to 0.4 eV and the anion's p down by up to 0.6 in the five where those were compared, while another choice of orbitals often changes a share by 10 to 60% of itself."}, "notes": ["Our DFT code projects the states on free atoms' orbitals, made orthogonal by Löwdin's method, and our own script averages over energy, so counts and shares are approximate.", "A shell's centre is the mean energy of the middle 80% of its filled states, over all its element's atoms, and its marks are the means around their 10% and 90% points. Its count includes its share of the bonds, so a formally empty shell has one too.", "Energies are from the valence-band top, and states are counted down to −12 eV, or −17 for K 3p and Br 4p. A shell may have gaps between its marks, so its centre is a mean and needn't be a level. Weight in a distant band can pull a mark far out, and the centre too.", "The U lowers the filled states of the shell that it acts on and raises the empty ones, so these figures depend on its size.", "The shares of the highest filled and the lowest empty state are means over any states that are degenerate with them. Those within 0.3 eV can differ, since a flatter band nearby can outweigh that state.", "The rest of the states lies in shells that aren't named, such as most elements' outer s, or in no orbital, as between the atoms. Most metals' empty p shells aren't projected on, so their neighbours' counts and shares take in part of that weight.", "These states are calculated without spin–orbit coupling, which would split Br 4p.", "The remaining notes are on the crystal's structure and ground state.", "In our tests on five chlorides and bromides, the gap in r²SCAN with a U was up to 1.5 eV too narrow.", "r²SCAN+U+rVV10 can choose the wrong magnetic order, or give one to a crystal that really has none.", "With a U, an order of the d orbitals can distort a crystal far more than it really does."], "caution": "The crystal's structure or ground state is in some doubt; see the notes after the results.", "values": {"filled_shells": {"K 3p": {"electrons_per_atom": 6.0, "centre_eV": -11.98, "lower_mark_eV": -12.3, "upper_mark_eV": -11.8}, "Cu 3d": {"electrons_per_atom": 9.4, "centre_eV": -3.22, "lower_mark_eV": -4.4, "upper_mark_eV": -1.9}, "Br 4p": {"electrons_per_atom": 5.7, "centre_eV": -1.19, "lower_mark_eV": -2.6, "upper_mark_eV": -0.3}}, "shares_within_0.3_eV_of_the_valence_band_top_percent": {"Br 4p": 94, "Cu 3d": 4, "the rest": 1}, "shares_within_0.3_eV_of_the_conduction_band_bottom_percent": {"Br 4p": 51, "Cu 3d": 47, "the rest": 2}, "shares_of_the_highest_filled_state_percent": {"Br 4p": 90, "Cu 3d": 9, "the rest": 1}, "shares_of_the_lowest_empty_state_percent": {"Br 4p": 51, "Cu 3d": 47, "the rest": 3}}, "structure": {"cell": {"a": 14.827, "b": 8.382, "c": 8.899, "beta": 123.93}, "sites": [["K", "2a", 0, 0, 0], ["K", "4e", 0.25, 0.25, 0], ["Na", "2d", 0, 0.5, 0.5], ["Na", "4f", 0.25, 0.25, 0.5], ["Cu", "2c", 0, 0, 0.5], ["Br", "4i", 0.2604, 0, 0.2788], ["Br", "4i", 0.2603, 0, 0.7385], ["Br", "8j", 0.0076, 0.2105, 0.312]], "relaxed_in": "r²SCAN+U+rVV10 (U = 3 eV on Cu)", "starting_structure": "a calculated one from the Alexandria database"}, "ground_state": {"method": "r²SCAN+U+rVV10", "program": "our DFT code", "energy_above_hull_meV_per_atom": 45, "magnetic_order": "antiferromagnetic", "kind_of_order_is_decided_in_this_method": false}, "notes_on_the_results": {"notes": ["The highest energy at which K 3p holds most of the states is −11.65 eV, and the next band begins 6.75 eV above that.", "The remaining notes are on the crystal's structure and ground state.", "The crystal's relaxation began in space group R-3m with 15 atoms in the primitive cell, and didn't keep that symmetry.", "The magnetic order is undecided, since the lowest states are too close to rank with confidence. The spins lie 8.4 Å or more apart and hardly couple, so they would be paramagnetic at all but the lowest temperatures.", "The gap depends on the order: in r²SCAN+U+rVV10 and on the same k-points, another state, with a net moment of 1.0 μB per formula unit, has a gap that is 0.05 eV narrower.", "The electrons with a U may settle in several states, and this is the lowest that a search found in this cell."]}, "run_times": {"this_property": ["Our DFT code, r²SCAN+U+rVV10 single point with density of states (30 atoms, 3×3×3 k-mesh, 245-point k-mesh for the density of states, spin-polarised): 8.6 min on 16 vCPUs (Intel Xeon)."]}}